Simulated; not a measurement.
{"formula": "Ti2Ru3Sb2", "space_group": "R3m", "property": "piezoelectric response", "method": {"name": "r²SCAN, from the Berry phases and stresses of strained cells, the Born charges and the vibrations at Γ, at 0 K", "program": "dft", "known_error": "In our tests of r²SCAN on three crystals like wurtzite, d₃₃ was 2 to 20% from the measured one, and a soft crystal's coefficients, or those whose electrons' and atoms' parts largely cancel, can be much further off."}, "notes": ["The coefficients are the independent ones of one domain, in Voigt's notation, with x along a and y in the plane of a and b. e is for a held strain, and d for a free crystal. Both change sign in the inverted crystal.", "The values leave out spin–orbit coupling."], "caution": "The crystal's structure or ground state is in some doubt; see the notes after the results.", "structure": {"cell": {"a": 4.375, "c": 21.272}, "sites": [["Ti", "3a", 0, 0, 0], ["Ti", "3a", 0, 0, 0.4925], ["Ru", "3a", 0, 0, 0.1241], ["Ru", "3a", 0, 0, 0.6186], ["Ru", "3a", 0, 0, 0.8724], ["Sb", "3a", 0, 0, 0.2528], ["Sb", "3a", 0, 0, 0.7426]], "relaxed_in": "r²SCAN", "starting_structure": "a calculated one from the Open Quantum Materials Database"}, "values": {"largest_longitudinal_e_C_per_m2": 1.24, "largest_longitudinal_d_pC_per_N": 6.9, "largest_shear_d_pC_per_N": 12.9, "size_of_hydrostatic_d_pC_per_N": 0.8, "largest_longitudinal_g_mV_m_per_N": 15.5, "largest_thickness_coupling_k2_percent": 1.1, "largest_shear_thickness_coupling_k2_percent": 1.9, "largest_clamped_film_e31f_C_per_m2": 1.49, "largest_harvesting_figure_GPa": 5.0, "e_C_per_m2": {"e15": 0.6, "e22": 1.01, "e31": 0.19, "e33": -0.78}, "d_pC_per_N": {"d15": 7.3, "d22": 5.3, "d31": 1.4, "d33": -3.6}, "elastic_constants_GPa": {"C11": 329, "C12": 133, "C13": 126, "C33": 313, "C44": 86.3, "C14": 3.3}}, "ground_state": {"method": "r²SCAN", "program": "dft", "energy_above_hull_meV_per_atom": 0, "magnetic_order": "none"}, "notes_on_the_results": {"notes": ["The longitudinal e is largest in size along (x, y, z) = (0.00, 0.96, 0.29), at +1.24 C/m². Of that, +0.06 comes from the electrons with the atoms held, and +1.18 from the atoms' shifts.", "A plate's most nearly longitudinal thickness vibration has a coupling k² of up to 1.1%, with the plate's normal along (x, y, z) = (0.00, 0.95, 0.32). Along it, the static permittivity with the cell held is 48.9, and the stiffness against stretching is 320 GPa. A shear thickness vibration's k² is up to 1.9%, with the normal along a. Its motion is along (x, y, z) = (0.00, 0.99, 0.14), with an e of 0.92 C/m² in size and a stiffness at zero field of 98.4 GPa. The static permittivity along that normal is 49.2.", "In a film that its substrate holds in the plane, the transverse coefficient e₃₁,f, which is the charge on its faces for a stretch in the plane, is up to 1.49 C/m² in size, with the film's normal along (x, y, z) = (0.00, 0.99, 0.13). With that normal, e₃₁,f is −1.49 C/m² for a stretch along (x, y, z) = (1.00, 0.00, 0.00), against −0.72 for one across that. Of the −1.49, −0.09 comes from the electrons with the atoms held, and −1.40 from the atoms' shifts. The harvesting figure e₃₁,f²/ε is up to 5.0 GPa, with the normal along (x, y, z) = (0.00, 0.99, 0.14), where the film's relative permittivity is 49.9.", "In size, the largest longitudinal d is 6.9 pC/N, along (x, y, z) = (0.00, 0.95, 0.32). The largest voltage coefficient g of a plate with electrodes on its faces, which is d over the free crystal's permittivity, both along its normal, is 15.5 mV m/N, along (x, y, z) = (0.00, 0.94, 0.33). The largest shear coefficient of any cut is 12.9 pC/N in size, with the field along a, and the shear in a plane that contains the field. The hydrostatic coefficient, which is the polarisation that an equal pressure on all sides gives, is 0.8 pC/N in size. For a field along the polar axis, in whichever sense gives the larger result, the least of the three principal strain coefficients is −1.4 pC/N.", "The remaining notes are on the crystal's structure and ground state.", "Without spin–orbit coupling, a narrow gap in r²SCAN of a compound of Sb, Te, Hg or Tl can be too wide as well as too narrow."]}, "run_times": {"this_property": ["r²SCAN DFPT Γ-point phonons, permittivity and Born charges with their ground state (7 atoms, 196 k-points, further k-points of its own for the field's response): 39 s on 16 vCPUs (AMD EPYC).", "r²SCAN single point with Berry-phase polarisation (7 atoms, 11×11×11 k-mesh): 36 s on 4 vCPUs (AMD EPYC).", "r²SCAN single point with Berry-phase polarisation, 4 runs (7 atoms, 11×11×11 k-mesh): 15 to 23 s each on 16 vCPUs (AMD EPYC), summing to 82 s.", "Together these used 35 vCPU-minutes."]}}